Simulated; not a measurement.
{"formula": "Eu(NO3)(OH)2", "space_group": "P2_1", "property": "band gap", "method": {"name": "HSE06, without phonons or spin–orbit coupling", "program": "dft", "known_error": "We have no test on trivalent europium, whose empty 4f level may set the gap, and in our tests on three chalcogenides of divalent europium, whose gaps start from 4f levels, HSE06 was 1 to 1.5 eV narrower than the measured gap."}, "notes": ["Whether the gap is direct is judged in the zone of the magnetic cell, which is twice as large as the crystal's primitive cell and folds its bands.", "HSE06 with spin–orbit coupling isn't set up here for magnets.", "Spin–orbit coupling, which is left out, splits a partly filled f shell, and may change this gap markedly.", "The remaining notes are on the crystal's structure and ground state.", "r²SCAN puts Eu's filled 4f levels too high, which narrows the gap of a compound of divalent Eu or closes it, and its volume can be 5% too small. It also binds trivalent Eu too weakly, by about 0.6 eV for each Eu atom beyond its usual error, in our test against measurement.", "r²SCAN+rVV10 can choose the wrong magnetic order, or give one to a crystal that really has none."], "caution": "The crystal's structure or ground state is in some doubt; see the notes after the results.", "values": {"band_gap_eV": 3.56, "gap_type": "direct", "least_direct_gap_eV": 3.56, "band_gap_with_spin_orbit_eV": null}, "structure": {"cell": {"a": 6.224, "b": 3.759, "c": 7.63, "beta": 97.96}, "sites": [["Eu", "2a", 0.2318, 0, 0.4044], ["N", "2a", 0.2818, 0.3843, 0.0643], ["H", "2a", 0.1048, -0.0038, 0.7684], ["H", "2a", 0.3352, 0.4786, 0.6888], ["O", "2a", 0.028, 0.0041, 0.6488], ["O", "2a", 0.1576, 0.1222, 0.0679], ["O", "2a", 0.3161, 0.5226, 0.9261], ["O", "2a", 0.3736, 0.5013, 0.213], ["O", "2a", 0.3748, 0.4939, 0.5706]], "relaxed_in": "r²SCAN+rVV10", "starting_structure": "a guess, made by putting other elements into another crystal's structure, and relaxing or resizing it with learned potentials"}, "ground_state": {"method": "r²SCAN+rVV10", "program": "dft", "energy_above_hull_meV_per_atom": 0, "band_gap_eV": 0.63, "magnetic_order": "antiferromagnetic", "kind_of_order_is_decided_in_this_method": false}, "notes_on_the_results": {"notes": ["The remaining notes are on the crystal's structure and ground state.", "Its Eu has a moment of about 6 μB, which marks it as trivalent, or nearly so. The real trivalent ion has no moment in its ground state, since its orbital moment, which is left out here, cancels its spin. r²SCAN+rVV10 also puts its one empty majority-spin 4f level at or just above the Fermi level, which closes any real gap or makes it far too narrow.", "The magnetic order is undecided, since the lowest states are too close to rank with confidence.", "The gap depends on the order: in r²SCAN+rVV10 and on the same k-points, another state, with a net moment of 6.0 μB per formula unit, has a gap that is 0.11 eV narrower."]}, "run_times": {"this_property": ["HSE06 single point with band energies (36 atoms, 30 k-points, bands at 9 k-points, spin-polarised): 1.8 min on 16 vCPUs (AMD EPYC)."]}}